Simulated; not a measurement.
{"material": "amorphous Ge₈₅Al₁₀La₅ oxide", "nominal_atomic_percent": {"Al": 3.42, "Ge": 29.06, "La": 1.71, "O": 65.81}, "how_its_cells_were_made": "The learned potential PET-MAD-S 1.6 cooled 6 melts of about 100 atoms (starting temperature 3200 to 3800 K) at 71 to 84 K/ps, with its pressure corrected to DFT's, to 45% of their starting temperature, and then to 300 K in a few ps. VASP, in r²SCAN+rVV10 without spin, then relaxed each glass's atoms and volume at 0 K. Springs kept the hot anions from pairing. So fast a quench leaves more disorder than a real glass has, and the composition may really crystallise or unmix.", "cell": "Number 5 of 6. One cell's values scatter about the glass's.", "atoms_in_the_cell": {"Al": 3, "Ge": 28, "La": 3, "O": 65}, "structure": {"method": "A learned potential's quench, last relaxed in r²SCAN+rVV10 by our DFT code.", "cubic_cell_side_angstrom": 11.304, "positions_angstrom": {"Al": [[10.9, 7.75, 0.75], [6.76, 9.87, 5.51], [7.82, 1.68, 2.18]], "Ge": [[4.98, 5.73, 8.24], [9.27, 11.29, 4.08], [5.69, 9.24, 10.3], [4.67, 3.76, 10.46], [0.62, 9.6, 3.21], [1.63, 1.65, 5.82], [0.69, 3.55, 3.56], [3.3, 8.4, 8.31], [5.3, 0.1, 1.16], [3.47, 9.4, 5.06], [8.72, 8.11, 2.32], [0.73, 6.48, 3.63], [1.25, 9.99, 10.21], [10.68, 3.92, 9.21], [2.56, 3.33, 1.25], [6.99, 1.77, 10.47], [9.42, 8.28, 8.15], [7.86, 10.85, 8.48], [3.54, 2.99, 7.75], [6.02, 7.25, 1.23], [7.96, 4.7, 7.21], [7.61, 2.3, 5.03], [2.28, 0.17, 1.3], [4.68, 0.96, 5.74], [8.31, 7.37, 5.37], [0.0, 4.9, 0.79], [3.2, 7.7, 2.62], [0.73, 6.79, 9.42]], "La": [[10.6, 1.49, 0.24], [0.47, 9.6, 6.51], [7.93, 5.69, 10.56]], "O": [[0.52, 5.13, 8.72], [2.03, 2.99, 6.9], [0.98, 0.4, 6.74], [6.38, 3.39, 10.13], [10.41, 8.97, 2.09], [6.11, 1.36, 4.92], [8.12, 2.04, 0.47], [1.88, 9.62, 8.62], [0.03, 6.35, 1.96], [1.84, 8.69, 2.11], [10.77, 10.44, 4.39], [6.99, 8.4, 2.2], [0.46, 2.2, 4.61], [1.68, 4.56, 0.36], [8.96, 1.2, 5.33], [11.05, 2.29, 9.35], [4.67, 5.43, 9.96], [9.44, 8.3, 6.36], [4.23, 8.43, 3.85], [2.85, 8.72, 6.55], [9.12, 7.37, 0.77], [2.61, 10.56, 11.17], [0.28, 5.01, 4.45], [9.3, 0.74, 2.5], [6.72, 5.43, 8.19], [3.16, 1.29, 4.96], [11.22, 11.02, 10.46], [0.69, 8.42, 10.8], [7.75, 2.92, 3.42], [4.89, 10.44, 5.49], [7.14, 10.1, 9.89], [4.3, 4.47, 7.23], [4.25, 3.48, 0.83], [4.28, 7.17, 1.4], [0.83, 11.12, 2.18], [6.75, 5.7, 1.18], [7.39, 3.25, 6.47], [9.08, 4.38, 8.52], [1.99, 10.1, 4.48], [8.52, 5.72, 5.93], [0.4, 8.03, 4.34], [4.55, 1.57, 7.37], [11.12, 7.81, 8.28], [5.49, 0.99, 10.93], [6.19, 7.62, 10.77], [8.38, 7.34, 9.04], [4.41, 9.48, 9.17], [6.54, 0.53, 2.22], [8.99, 7.18, 3.77], [9.44, 10.06, 8.34], [2.45, 6.3, 3.37], [11.09, 6.31, 10.89], [7.02, 10.72, 7.01], [4.68, 7.33, 7.76], [3.48, 2.91, 9.5], [2.36, 3.48, 2.98], [3.82, 0.4, 2.07], [7.98, 10.12, 4.26], [10.09, 4.09, 11.02], [1.8, 1.82, 0.74], [7.94, 1.21, 9.1], [6.77, 8.11, 5.58], [2.43, 7.01, 9.06], [5.22, 9.75, 0.61], [11.04, 3.56, 2.06]]}}, "density": {"method": "The volume that VASP's r²SCAN+rVV10 gave after the learned potential's quench.", "known_error": "It was 4% from the measured density (root mean square) in 45 oxide glasses and dense films.", "g_per_cm3": 4.11}, "thermal_conductivity": {"method": "Calculated by the harmonic theory of Allen and Feldman, in r²SCAN+rVV10 without spin, by our plane-wave PAW DFT code. That relaxed the cell's atoms again at its volume, to 0.003 eV/Å, and found its force constants by perturbation theory, at 500 eV and Γ. They were interpolated to 4×4×4 wavevectors, with the long-ranged forces of the Born charges. A mode's diffusivity sums its couplings to the others by the heat flux, and we gave that sum's delta function a Gaussian's standard deviation of 1.1 meV, which is four spacings of the lower half of the modes. The modes have Bose–Einstein statistics, and the structure is frozen at every temperature. Anharmonicity, the long free paths of sound waves, any electrons' heat and a film's interfaces are left out.", "known_error": "It usually reads low, and it failed its check on films. For about 55 bulk oxide glasses at room temperature, it gave a median 0.8 of the measured value, and 0.65 to 1.1 for eight in ten. About a quarter of those were measured as diffusivities, which we multiplied by our own heat capacities. For 19 oxide and nitride films the median was 0.8 too, but that range was 0.5 to 1.6, and it predicted the changes between one laboratory's films no better than assuming none. In–Zn and In–Ga–Zn oxides read 0.45 to 0.75, and no oxide of Hf or Zr could be checked. Other temperatures are nearly unchecked, and the cold values can be much lower still, as Si₃N₄'s was at 100 K.", "at_300_k_w_per_m_k": 0.558, "along_x_y_and_z_at_300_k_w_per_m_k": [0.543, 0.552, 0.579], "by_temperature_w_per_m_k": {"100 K": 0.336, "150 K": 0.428, "200 K": 0.487, "250 K": 0.528, "300 K": 0.558, "400 K": 0.598, "500 K": 0.622, "600 K": 0.637}}, "dielectric_response": {"method": "Perturbation theory in r²SCAN+rVV10 by our DFT code, on a shifted 2×2×2 mesh, with the ions' part from the harmonic modes at Γ. One soft mode can dominate that part in a cell.", "known_error": "These weren't themselves checked against measurements. In 356 oxide cells both constants were a median 2% above those of a method in VASP, whose static constant erred by about 25% against measured oxides. That one was 1.6 to 1.8 times too high for five of nine films with much La or Zr, and only 0.4 to 0.6 of the four highest measured constants, those of Nb₂O₅, SrTa₂O₆, LaLuO₃ and a bismuth borate.", "electronic_dielectric_constant": 2.91, "static_dielectric_constant": 7.22, "mean_born_charges_e": {"Al": 2.74, "Ge": 3.34, "La": 4.01, "O": -1.75}}, "run_times": ["r²SCAN+rVV10 relaxation, perturbation theory with a field and Allen–Feldman sums in our DFT code (99 atoms): 573 s on 16 vCPUs (AMD EPYC)."]}